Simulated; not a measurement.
{"formula": "Cs3Re2OCl10", "space_group": "I4/mmm", "property": "band gap", "method": {"name": "HSE06, without phonons or spin–orbit coupling", "program": "dft", "known_error": "In our one test on a magnet of a 4d or 5d metal HSE06's gap was about 2 eV wider than the measured one, and in 44 magnetic insulators of 3d metals it missed by 0.7 eV on average."}, "notes": ["Whether the gap is direct is judged in the zone of the magnetic cell, which is twice as large as the crystal's primitive cell and folds its bands.", "Spin–orbit coupling, which is left out, may change this gap.", "The remaining notes are on the crystal's structure and ground state.", "The magnetic orders were compared without spin–orbit coupling, which is strong on Re, and can change which is lowest.", "r²SCAN+rVV10 can choose the wrong magnetic order, or give one to a crystal that really has none."], "caution": "The crystal's structure or ground state is in some doubt; see the notes after the results.", "structure": {"cell": {"a": 7.38, "c": 17.305}, "sites": [["Cs", "2a", 0, 0, 0], ["Cs", "4d", 0, 0.5, 0.25], ["Re", "4e", 0, 0, 0.3938], ["O", "2b", 0, 0, 0.5], ["Cl", "4e", 0, 0, 0.2555], ["Cl", "16m", 0.2257, 0.2257, 0.3891]], "relaxed_in": "r²SCAN+rVV10", "starting_structure": "a measured one from the Crystallography Open Database"}, "values": {"band_gap_eV": 1.3, "gap_type": "direct", "least_direct_gap_eV": 1.3, "band_gap_with_spin_orbit_eV": null}, "ground_state": {"method": "r²SCAN+rVV10", "program": "dft", "energy_above_hull_meV_per_atom": 45, "band_gap_eV": 0.3, "band_gap_with_spin_orbit_eV": 0.31, "magnetic_order": "antiferromagnetic"}, "notes_on_the_results": {"notes": ["HSE06 with spin–orbit coupling isn't set up here for magnets. The change that the coupling makes in r²SCAN+rVV10 would leave a gap of 1.31 eV, but what it does to this partly filled shell there needn't hold in HSE06.", "The remaining notes are on the crystal's structure and ground state.", "A distortion to a lower symmetry shifts atoms by up to 0.03 Å, which is averaged out in the structure that is given.", "The ground state's band edges weren't searched for again with spin–orbit coupling, so its gap with that may be too wide."]}, "run_times": {"this_property": ["HSE06 single point with band energies (32 atoms, 8 k-points, bands at 3 k-points, spin-polarised): 74 s on 32 vCPUs (AMD EPYC)."]}}